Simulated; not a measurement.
{"formula": "MnV3O9", "space_group": "C2/c", "property": "electric field gradients and quadrupole couplings", "method": {"name": "r²SCAN+U (U = 1.7 eV on Mn and 1 eV on V)", "program": "dft", "known_error": "In our tests on 74 crystals, none a known magnet or with a U, 83 quadrupole couplings lay typically 10% from the measured ones, but small ones can be far off, and in four salts with nearly degenerate d orbitals Fe's Mössbauer splittings were mostly 1.6 to 3 times too large."}, "notes": ["The gradients are for atoms at rest. Vzz is the tensor's principal value of largest size. A coupling is the size of eQVzz/h, for the isotope's tabulated quadrupole moment Q (Stone, IAEA, INDC(NDS)-0833, 2021). A site's number counts its element's sites in the structure's order.", "The gradients are those of the magnetic state, whose order, uneven filling of the orbitals or slight distortion can give a site a gradient or an asymmetry that the structure's symmetry forbids. Where it makes a site's atoms differ, the largest is given. An NQR line leaves out the hyperfine field of that order, which would split it.", "The remaining notes are on the crystal's structure and ground state.", "In our tests on oxides, the gap in r²SCAN with a U missed measured ones by 0.5 eV on average, and was about as often too wide as too narrow.", "r²SCAN+U can choose the wrong magnetic order, or give one to a crystal that really has none."], "caution": "Some of these results are doubtful; see the notes after them.", "values": {"sites": {"Mn": {"Vzz_1e21_V_per_m2": -2.77, "asymmetry": 0.48, "isotope": "55Mn", "quadrupole_coupling_size_MHz": 22.1, "highest_NQR_line_MHz": 6.37}, "V1": {"Vzz_1e21_V_per_m2": 4.49, "asymmetry": 0.45, "Vzz_axis": "at 78° to its shortest bond (to O)", "isotope": "51V", "quadrupole_coupling_size_MHz": 5.65, "highest_NQR_line_MHz": 1.19}, "V2": {"Vzz_1e21_V_per_m2": 3.74, "asymmetry": 0.95, "Vzz_axis": "at 84° to its shortest bond (to O)", "isotope": "51V", "quadrupole_coupling_size_MHz": 4.71, "highest_NQR_line_MHz": 0.911}, "O1": {"Vzz_1e21_V_per_m2": 4.94, "asymmetry": 0.75, "isotope": "17O", "quadrupole_coupling_size_MHz": 3.06, "highest_NQR_line_MHz": 0.843}, "O2": {"Vzz_1e21_V_per_m2": 4.48, "asymmetry": 0.09, "isotope": "17O", "quadrupole_coupling_size_MHz": 2.77, "highest_NQR_line_MHz": 0.83}, "O3": {"Vzz_1e21_V_per_m2": 4.76, "asymmetry": 0.76, "isotope": "17O", "quadrupole_coupling_size_MHz": 2.95, "highest_NQR_line_MHz": 0.81}, "O4": {"Vzz_1e21_V_per_m2": 4.8, "asymmetry": 0.8, "isotope": "17O", "quadrupole_coupling_size_MHz": 2.97, "highest_NQR_line_MHz": 0.813}, "O5": {"Vzz_1e21_V_per_m2": -2.19, "asymmetry": 0.87, "isotope": "17O", "quadrupole_coupling_size_MHz": 1.36, "highest_NQR_line_MHz": 0.366}}}, "structure": {"cell": {"a": 14.047, "b": 6.94, "c": 10.158, "beta": 127.87}, "sites": [["Mn", "4c", 0.25, 0.25, 0], ["V", "4e", 0, 0.4785, 0.25], ["V", "8f", 0.1234, 0.0982, 0.1901], ["O", "4a", 0, 0, 0], ["O", "8f", 0.0742, 0.3299, 0.2011], ["O", "8f", 0.103, 0.3851, 0.9133], ["O", "8f", 0.1595, 0.0418, 0.8504], ["O", "8f", 0.237, 0.1235, 0.1865]], "relaxed_in": "r²SCAN+U (U = 1.7 eV on Mn and 1 eV on V)", "starting_structure": "a calculated one from the Alexandria database"}, "ground_state": {"method": "r²SCAN+U", "program": "dft", "energy_above_hull_meV_per_atom": 10, "magnetic_order": "antiferromagnetic"}, "notes_on_the_results": {"notes": ["By Löwdin's projections, V1's d orbitals hold 3.20 electrons, and dxy + dx²−y² − (dxz + dyz)/2 − dz² is +0.18, with z along the axis of Vzz; V2's d orbitals hold 3.22 electrons, and dxy + dx²−y² − (dxz + dyz)/2 − dz² is +0.17, with z along the axis of Vzz. These counts move charge from anions to cations, so they compare only between sites with like neighbours, and to about 0.03 electron. A positive imbalance makes Vzz more positive, but uneven p orbitals, which aren't counted, often outweigh it.", "Where the asymmetry is near 1, Vzz's sign and axis say little.", "The remaining notes are on the crystal's structure and ground state.", "The electrons with a U may settle in several states, and this is the lowest that a search found in this cell."]}, "run_times": {"this_property": ["r²SCAN+U single point with electric field gradients (52 atoms, 54 k-points, spin-polarised): 1.9 min on 16 vCPUs (AMD EPYC).", "r²SCAN+U single point (52 atoms, 54 k-points, spin-polarised): 2.3 min on 16 vCPUs (AMD EPYC).", "Together these used 68 vCPU-minutes."]}}